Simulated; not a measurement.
{"series": "Guests making the same hops into vacancies of amorphous Ta₅₀N₃₂O₁₈, in which only the guest changes", "guest": "Al", "host": "amorphous Ta₅₀N₃₂O₁₈", "what": "One Al atom on a site of Ta, hopping into a vacancy of that site's element beside it. A real glass needn't diffuse by vacancies, which can close up, above all when it's warm.", "method": "Plane-wave PAW DFT in our DFT code, in neutral cells at the host's own lattice, with a Gaussian smearing of 0.1 eV and no vibrational terms. r²SCAN relaxed the atoms to about 0.025 eV/Å, and ran climbing-image elastic bands to 0.06, at the one k-point (¼, ¼, ¼) and without the program's default test that a top has only one unstable direction. Its energies are single points with a search for lower electronic states, on a shifted 2×2×2 mesh, with a smooth cutoff centred on 540 eV, and are extrapolated to no smearing. PBEsol and RPBE have the same structures, scaled to the host's volume in that functional, with no relaxation or search of their own, so a very low barrier can come out negative. They start from r²SCAN's state, or for a foreign guest from V to Ni afresh, with a moment on it.", "search": "The learned potential PET-MAD-S 1.6 tried 24 random vacancies, each with up to three of its nearest like atoms. 22 stayed open at both ends of a hop with a barrier, and each took its easiest such hop. r²SCAN ran 12 of them for the host's own atom, and these are among those that it confirmed. So they aren't a fair sample of all its sites, and probably favour that atom over a guest. A guest starts from that atom's band. The potential also relaxed three bowed paths for it, and r²SCAN ran the lowest that went another way, if that was about as low. Other neighbours' hops, and the vacancy's way back round the guest, weren't tried.", "definitions": "The substitution energy is that of exchanging a host atom for the guest, with both elements as reservoirs. It and the binding count from any lower state to which the host relaxed once its atom was put back (host_settled_by_eV). A vacancy's formation energy is against its own element too. The binding is positive where the guest makes the vacancy cheaper to form. The barrier is the path's top over its start. The activation over the host's own atom is the guest's barrier, less that atom's on the same hop and less the binding. An element's reference is its crystal, relaxed in each functional: face-centred cubic Al; body-centred cubic Ta. A rate is (kT/h) exp(−barrier/kT), with that prefactor assumed, for a guest that is already at the start. It ignores the hop back, and so is no rate of diffusion. Neighbours lie within 0.45 Å of the sum of the two covalent radii. Charges and volumes are Bader's, and are null where the program warned of unstable basins at or beside the guest, and for Be, whose charges proved erratic. Moments are Hirshfeld's, and in a host that is otherwise no magnet a small one on the cell alone may be an artefact. atoms_near lists those within 3.6 Å of the guest, by their x, y and z from it in Å. band is at the one k-point, and gives each image's distance of the guest from its start in Å, and its energy in eV. Of the other bands, an unfinished one was usually stopped as too high, so its top is no saddle, and one to no well ends under 0.05 eV below its top. band's_warnings are the program's own codes. estimated_change_at_a_relaxed_volume_eV comes from the pressures and the bulk modulus, and isn't included in any value.", "lab_check": "This sort of host hasn't been checked. In metallic glasses, changes between guests in the main method's mean activation over the host's own atom missed those in measured activation energies of diffusion by 105% of their size.", "known_errors": "Sites differ, and one guest's barriers in one host scatter by a median 60% of their mean. A missed path leaves a barrier too high. Twice as many bowed paths from another seed moved 48 barriers by a mean of 0.000 eV (0.0% of their mean size). Going from the one k-point to the mesh moved 1309 barriers of voids and vacancies by a mean of 0.05 eV (5% of their mean size), and a 3×3×3 mesh then moved 16 voids' barriers by a mean of 0.02 eV (1% of their mean size). VASP's r²SCAN, on the same structures, differed from 23 barriers by a mean of 0.005 eV (0.5% of their mean size). The test of a top's order left 13 voids' barriers unchanged, 12 of them in metallic glasses. Three more, in trial cells of nitrides, gave no comparison, as the repeat found a lower start. No larger cell was tried.", "the_host": {"cells": "3 periodic cells with no surface, chosen from four or five for a low energy and no strong Bragg peak, though so small a cell can be partly ordered or demixed. Learned potentials quenched them from the melt (NEP89, under 1 GPa, at about 100 and 600 K/ps; PET-MAD-S 1.6 at about 300 K/ps), with springs to keep hot anions from pairing. The learned PET-MAD-S 1.6 annealed each briefly and kept whichever of 410 or more local disturbances, swaps of unlike atoms among them, lowered it, and r²SCAN relaxed it to about zero stress. Such a glass can still settle further, and a deposited film can be more porous, less pure or crystalline.", "atoms_in_a_cell": {"N": 36, "O": 20, "Ta": 56}, "in_r²SCAN_without_spin": {"density_g_cm3": 13.16, "one_cell's_rough_bulk_modulus_GPa": 230, "states_at_the_Fermi_level_per_eV_and_atom": 0.28, "mean_Bader_charges_e": {"N": -1.71, "O": -1.29, "Ta": 1.56}}}, "over_the_hops": {"on_Ta_sites": {"substitution_energy_eV": {"count": 4, "mean": {"PBEsol": 0.32, "RPBE": 0.22}, "r²SCAN's_range": [-0.68], "r²SCAN's_standard_error": 0.34, "methods'_agreement_beyond_0.05_eV": {"on_each_member's_sign": {"agree": 3, "disagree": 0, "too_close_to_tell": 1}, "on_each_pair's_order": {"agree": 6, "disagree": 0}}}, "activation_over_the_host's_own_atom_eV": {"count": 4, "mean": {"r²SCAN": -1.09, "PBEsol": -1.13, "RPBE": -1.11}, "r²SCAN's_range": [-1.79, -0.15], "r²SCAN's_standard_error": 0.36, "methods'_agreement_beyond_0.05_eV": {"on_each_member's_sign": {"agree": 4, "disagree": 0}, "on_each_pair's_order": {"agree": 6, "disagree": 0}}}}}, "hops": [{"hop": 1, "cell": 1, "between_sites_of": "Ta", "substitution_energy_eV": {"r²SCAN": 0.52, "PBEsol": 0.57, "RPBE": 0.71}, "activation_over_the_host's_own_atom_eV": {"r²SCAN": -1.79, "PBEsol": -1.75, "RPBE": -1.93}, "barrier_of_the_host's_own_atom_eV": {"r²SCAN": 2.1, "PBEsol": 2.14, "RPBE": 1.8}, "vacancy's_formation_energy_with_no_guest_eV": {"r²SCAN": 0.29, "PBEsol": 0.33, "RPBE": -0.15}, "in_r²SCAN": {"with_no_vacancy": {"distance_from_the_site_Å": 0.3, "neighbours": {"N": {"count": 4, "shortest_Å": 1.93, "mean_Å": 1.96}, "Ta": {"count": 10, "shortest_Å": 2.9, "mean_Å": 3.11}}, "charge_e": 2.43, "volume_Å³": 4.1, "moment_μB": 0.0, "cell's_moment_μB": 0.5}, "at_the_start": {"neighbours": {"N": {"count": 4, "shortest_Å": 1.91, "mean_Å": 1.93}, "Ta": {"count": 7, "shortest_Å": 2.85, "mean_Å": 3.06}}, "charge_e": 2.46, "volume_Å³": 4.1, "moment_μB": 0.0}, "at_the_top": {"neighbours": {"N": {"count": 3, "shortest_Å": 1.94, "mean_Å": 2.04}, "O": {"count": 2, "shortest_Å": 1.95, "mean_Å": 2.12}, "Ta": {"count": 5, "shortest_Å": 2.76, "mean_Å": 2.95}}, "charge_e": 2.46, "volume_Å³": 4.2, "moment_μB": 0.0, "atoms_near": "N 0.77 -1.57 -0.84; O 0.33 1.11 -1.57; N -1.74 0.88 -0.19; N 0.00 -1.30 1.79; O 2.16 -0.02 0.79; O 1.00 2.19 0.63; Ta 1.01 0.80 2.44; Ta 0.17 -0.59 -2.69; Ta 1.78 -2.29 0.82; Ta -1.17 2.63 0.92; N -0.95 1.25 2.71; N -1.94 -2.46 0.02; Ta -1.56 1.76 -2.17; Ta -2.39 -1.57 -1.92; O 2.37 -0.39 -2.54; Ta -0.32 -3.38 -1.10"}, "moving_most_across_the_top": "the guest", "at_the_end": {"neighbours": {"O": {"count": 6, "shortest_Å": 1.86, "mean_Å": 1.95}, "Ta": {"count": 4, "shortest_Å": 2.89, "mean_Å": 3.05}}, "charge_e": 2.59, "volume_Å³": 3.4, "moment_μB": 0.0}, "jump_Å": 3.54, "neighbours_left_behind": 10, "other_atoms_that_moved_over_1_Å": [], "band": [[0.0, 0.0], [0.0, 0.11], [0.4, 0.63], [1.1, 0.93], [1.7, 0.72], [2.3, 0.52], [3.1, -0.72], [3.3, -0.93], [3.3, -1.14], [3.3, -1.14], [3.5, -1.07]], "band's_warnings": ["neb_end_point"], "moved_with_spin": false, "rise_in_the_cell's_pressure_from_start_to_top_GPa": 0.9, "estimated_change_at_a_relaxed_volume_eV": {"barrier": 0.05}}}, {"hop": 2, "cell": 1, "between_sites_of": "Ta", "substitution_energy_eV": {"r²SCAN": 0.02, "PBEsol": 0.22, "RPBE": 0.0}, "activation_over_the_host's_own_atom_eV": {"r²SCAN": -0.95, "PBEsol": -1.06, "RPBE": -0.75}, "barrier_of_the_host's_own_atom_eV": {"r²SCAN": 1.73, "PBEsol": 1.81, "RPBE": 1.76}, "vacancy's_formation_energy_with_no_guest_eV": {"r²SCAN": 1.15, "PBEsol": 1.38, "RPBE": 0.66}, "in_r²SCAN": {"with_no_vacancy": {"distance_from_the_site_Å": 0.3, "neighbours": {"N": {"count": 2, "shortest_Å": 2.0, "mean_Å": 2.07}, "Ta": {"count": 9, "shortest_Å": 2.8, "mean_Å": 2.93}}, "charge_e": 1.26, "volume_Å³": 9.6, "moment_μB": 0.0}, "at_the_start": {"neighbours": {"N": {"count": 2, "shortest_Å": 1.9, "mean_Å": 1.91}, "Ta": {"count": 9, "shortest_Å": 2.81, "mean_Å": 3.02}}, "charge_e": 1.48, "volume_Å³": 9.3, "moment_μB": 0.0}, "at_the_top": {"neighbours": {"N": {"count": 2, "shortest_Å": 1.79, "mean_Å": 1.81}, "Ta": {"count": 4, "shortest_Å": 2.56, "mean_Å": 2.95}}, "charge_e": 1.76, "volume_Å³": 9.4, "moment_μB": 0.0, "atoms_near": "N -1.78 -0.03 -0.21; N 1.43 0.76 -0.87; Ta 2.35 -0.25 0.98; Ta -1.79 -1.18 1.87; Ta 0.47 1.56 -2.63; N -1.39 -2.81 0.58; Ta -2.56 -1.89 -0.96; N -1.13 2.64 -1.70; Ta -2.43 0.85 -2.18; N 0.75 3.37 0.43; Ta 0.81 0.11 3.42; Ta 2.87 -0.41 -1.99; N -2.12 2.67 1.11"}, "moving_most_across_the_top": "the guest", "at_the_end": {"neighbours": {"N": {"count": 5, "shortest_Å": 1.92, "mean_Å": 2.06}, "Ta": {"count": 11, "shortest_Å": 2.97, "mean_Å": 3.19}}, "charge_e": 2.35, "volume_Å³": 4.8, "moment_μB": 0.0}, "jump_Å": 2.37, "neighbours_left_behind": 5, "other_atoms_that_moved_over_1_Å": [], "band": [[0.0, 0.0], [0.1, 0.06], [0.4, 0.38], [0.7, 0.78], [1.0, 1.02], [1.4, 0.79], [1.7, 0.41], [1.9, 0.28], [2.1, 0.23], [2.3, 0.17], [2.4, 0.12]], "moved_with_spin": false, "rise_in_the_cell's_pressure_from_start_to_top_GPa": 0.18, "estimated_change_at_a_relaxed_volume_eV": {"barrier": 0.01}}}, {"hop": 3, "cell": 2, "between_sites_of": "Ta", "substitution_energy_eV": {"r²SCAN": -0.68, "PBEsol": -0.51, "RPBE": -0.59}, "activation_over_the_host's_own_atom_eV": {"r²SCAN": -0.15, "PBEsol": -0.19, "RPBE": -0.26}, "barrier_of_the_host's_own_atom_eV": {"r²SCAN": 0.73, "PBEsol": 0.62, "RPBE": 0.75}, "vacancy's_formation_energy_with_no_guest_eV": {"r²SCAN": 0.76, "PBEsol": 0.92, "RPBE": 0.44}, "in_r²SCAN": {"with_no_vacancy": {"distance_from_the_site_Å": 0.5, "neighbours": {"N": {"count": 3, "shortest_Å": 1.88, "mean_Å": 1.97}, "O": {"count": 1, "shortest_Å": 1.87, "mean_Å": 1.87}, "Ta": {"count": 7, "shortest_Å": 2.71, "mean_Å": 2.95}}, "charge_e": 2.33, "volume_Å³": 4.5, "moment_μB": 0.0}, "at_the_start": {"neighbours": {"N": {"count": 3, "shortest_Å": 1.88, "mean_Å": 1.91}, "Ta": {"count": 4, "shortest_Å": 2.81, "mean_Å": 2.92}}, "charge_e": 1.94, "volume_Å³": 7.4, "moment_μB": 0.0, "atoms_near": "N 0.14 0.17 1.86; N -1.46 -1.15 -0.45; N 1.85 -0.61 0.04; Ta 2.42 1.40 -0.19; Ta -1.78 -0.23 -2.20; O 1.81 0.82 -2.18; Ta 1.90 -1.03 2.07; Ta 0.14 2.01 -2.27; O 0.55 -3.00 -0.21; O -2.78 1.82 0.41; Ta 1.16 1.88 2.57; Ta -0.56 -2.85 -1.93; Ta 2.40 -2.47 -0.87; O 0.28 -2.11 2.86; N -1.24 3.22 -0.90; Ta 0.52 3.54 0.25; Ta -3.03 -1.87 0.49"}, "at_the_top": {"neighbours": {"N": {"count": 2, "shortest_Å": 1.85, "mean_Å": 1.89}, "Ta": {"count": 6, "shortest_Å": 2.78, "mean_Å": 3.1}}, "charge_e": 1.73, "volume_Å³": 8.2, "moment_μB": 0.0, "atoms_near": "N 0.59 -0.27 1.73; N -1.01 -1.54 -0.57; O -2.03 1.21 0.33; N 2.43 -1.10 -0.09; Ta -1.28 -0.72 -2.36; Ta 0.61 1.54 -2.38; Ta 2.88 0.88 -0.30; N -0.73 2.77 -1.03; N -0.11 2.47 1.89; Ta 1.05 3.07 0.13; O 2.28 0.33 -2.29; Ta 1.68 1.39 2.50; Ta 2.36 -1.46 1.85; Ta -2.54 -2.35 0.36; Ta -0.25 -0.93 3.41; Ta -2.57 1.82 -1.64"}, "moving_most_across_the_top": "the guest", "at_the_end": {"neighbours": {"N": {"count": 2, "shortest_Å": 1.88, "mean_Å": 1.92}, "O": {"count": 1, "shortest_Å": 1.93, "mean_Å": 1.93}, "Ta": {"count": 6, "shortest_Å": 2.79, "mean_Å": 3.13}}, "charge_e": 1.89, "volume_Å³": 7.3, "moment_μB": 0.0}, "jump_Å": 1.07, "neighbours_left_behind": 2, "other_atoms_that_moved_over_1_Å": [], "band": [[0.0, 0.0], [0.1, 0.04], [0.3, 0.19], [0.5, 0.42], [0.7, 0.5], [0.9, 0.44], [1.1, 0.37]], "moved_with_spin": false, "rise_in_the_cell's_pressure_from_start_to_top_GPa": -0.2, "estimated_change_at_a_relaxed_volume_eV": {"barrier": -0.01}}}, {"hop": 4, "cell": 3, "between_sites_of": "Ta", "doubts": ["Some of these results are doubtful; see the notes after them."], "substitution_energy_eV": {"PBEsol": 1.02, "RPBE": 0.78}, "barrier_of_the_host's_own_atom_eV": {"r²SCAN": 1.41, "PBEsol": 1.34, "RPBE": 1.49}, "vacancy's_formation_energy_with_no_guest_eV": {"r²SCAN": -0.07, "PBEsol": 0.82, "RPBE": -0.15}, "in_r²SCAN": {"with_no_vacancy": {"distance_from_the_site_Å": 0.4, "neighbours": {"N": {"count": 3, "shortest_Å": 1.93, "mean_Å": 2.01}, "O": {"count": 1, "shortest_Å": 1.93, "mean_Å": 1.93}, "Ta": {"count": 10, "shortest_Å": 2.69, "mean_Å": 3.04}}, "charge_e": null, "moment_μB": 0.0}, "at_the_start": {"neighbours": {"N": {"count": 3, "shortest_Å": 1.86, "mean_Å": 1.99}, "O": {"count": 1, "shortest_Å": 1.79, "mean_Å": 1.79}, "Ta": {"count": 6, "shortest_Å": 2.89, "mean_Å": 3.03}}, "charge_e": 2.48, "volume_Å³": 4.0, "moment_μB": 0.0}, "at_the_top": {"neighbours": {"N": {"count": 2, "shortest_Å": 1.83, "mean_Å": 1.96}, "O": {"count": 1, "shortest_Å": 1.78, "mean_Å": 1.78}, "Ta": {"count": 6, "shortest_Å": 2.87, "mean_Å": 3.06}}, "charge_e": 2.21, "volume_Å³": 6.0, "moment_μB": 0.0}, "moving_most_across_the_top": "N, 2.8 Å from the guest", "at_the_end": {"neighbours": {"N": {"count": 3, "shortest_Å": 1.88, "mean_Å": 2.03}, "O": {"count": 1, "shortest_Å": 1.81, "mean_Å": 1.81}, "Ta": {"count": 7, "shortest_Å": 2.9, "mean_Å": 3.02}}, "charge_e": 2.46, "volume_Å³": 4.1, "moment_μB": 0.0, "cell's_moment_μB": 0.2}, "jump_Å": 1.56, "neighbours_left_behind": 5, "other_atoms_that_moved_over_1_Å": ["N 1.5"], "band": [[0.0, 0.0], [0.0, 0.08], [0.1, 0.49], [0.1, 0.8], [0.1, 0.42], [0.1, -0.19], [0.1, -0.26], [0.3, -0.09], [0.7, 0.22], [1.2, 0.27], [1.6, 0.13]], "band's_warnings": ["neb_end_point"], "moved_with_spin": false, "rise_in_the_cell's_pressure_from_start_to_top_GPa": 0.24, "estimated_change_at_a_relaxed_volume_eV": {"barrier": 0.01}}, "notes_on_the_results": {"doubts": ["The motion across the top is chiefly that of other atoms, so the barrier of the hopping atom's own step may differ."]}}], "run_times": ["r²SCAN relaxations and elastic bands in our DFT code, for a hop into a vacancy, 8 runs (111 atoms): 34 to 63 s each on one H200.", "searches for lower electronic states, and single points in r²SCAN, PBEsol and RPBE, in our DFT code, 14 runs (111 to 112 atoms): 53 to 186 s each on one H200.", "a search for paths on the learned potential PET-MAD-S 1.6, 4 runs (111 atoms): 559 to 1,176 s each on 4 vCPUs (AMD EPYC).", "r²SCAN relaxations in our DFT code, of a guest on the host's site, 4 runs (112 atoms): 292 to 363 s each on 8 vCPUs (AMD EPYC).", "r²SCAN relaxation of an element's crystal in our DFT code, 2 runs (1 atoms): 13 to 19 s each on 8 vCPUs (AMD EPYC).", "PBEsol relaxation of an element's crystal in our DFT code, 2 runs (1 atoms): 9 to 14 s each on 8 vCPUs (AMD EPYC).", "RPBE relaxation of an element's crystal in our DFT code, 2 runs (1 atoms): 11 to 14 s each on 8 vCPUs (AMD EPYC).", "searches for lower electronic states, and single points in r²SCAN, PBEsol and RPBE, in our DFT code (112 atoms): 52 s on one H100."]}